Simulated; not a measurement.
{"fragment": "HCl", "formula": "HCl", "face": "Mo(111)", "about": "Part of a network of reactions for the thermal atomic layer deposition of Mo on itself. The slab was cut from the crystal at rev-vdW-DF2's lattice (a = 3.149 Å), and is 9.7 Å thick, with its lowest 50% of atoms held. In rev-vdW-DF2 its surface energy is 8% above that of the lowest face that was tried, (110). In rev-vdW-DF2's tests of this slab with Cl, CO and an adatom, a finer k-mesh than the energies' moved an energy of adsorption by up to 0.03 eV (1.5%), a wider cell (where the site was the same) by 0.010 eV (0.6%), and more held layers by 0.06 eV (3.7%), where the percentages are of those energies' mean size.", "method": "Plane-wave PAW DFT. rev-vdW-DF2 made the structures and vibrations, from starts that learned potentials proposed, and r²SCAN+rVV10, optB88-vdW and RPBE are single points on those structures. optB88-vdW is close kin to rev-vdW-DF2, so their agreement shows little, and RPBE has no dispersion, so it binds large fragments too weakly. A star marks what is adsorbed. Each fragment is alone in its cell on a clean face, where a film that grows is crowded and rough. Energies are electronic, with no zero-point energy unless they say so. The slab is Mo84, with its lowest 42 atoms held, in a cell of 1.20 nm² by 27.5 Å, with a dipole correction. Its k-mesh is 2×2 shifted for structures and 3×3 shifted for energies, which are extrapolated from a Gaussian smearing of 0.2 eV. Each energy had a search for lower electronic states. rev-vdW-DF2's also tested for a magnet, and the other methods have spin only where it found one. Free molecules and solids were relaxed in rev-vdW-DF2 too, in cells and meshes of their own, and each method has one cutoff for them and the slab. Atoms count as bonded within 1.22 times the sum of their covalent radii plus 0.1 Å, and hollows of different stacking aren't told apart. Wavenumbers are with the slab held still, so by the reduced mass the stretch of a bond to one of its atoms is too low, by up to about half where that atom is much the lighter.", "search": "The learned potential PET-MAD relaxed 32 starts, which were made by docking it at random sites. It then tried 16 changes to the lowest. Another learned potential relaxed 48 more starts. DFT relaxed 4 of the proposed structures.", "known_errors": ["Against 9 binding energies of H, O and small molecules on Ru, Rh and Ir, derived from measurements, the mean absolute error was 0.33 eV (29% of the mean size) in rev-vdW-DF2, 0.49 (43%) in r²SCAN+rVV10, 0.33 (29%) in optB88-vdW and 0.29 (25%) in RPBE. In rev-vdW-DF2, all of them were too strong. RPBE's error is mostly that of NH₃ and two alkanes, which it binds too weakly or not at all. In rev-vdW-DF2, 7 differences between them of over 0.2 eV (0.61 on average) were 25% off, and 100% had the right sign. So rev-vdW-DF2 missed our pass mark (0.2 eV and 25%, with differences under 50% off and 85% right in sign). Trends between faces are barely tested. No measured case had a halogen, a precursor or a large ligand, or was on Mo or a compound.", "A random 75 early fragments were searched again, about three times as hard and from another seed. In rev-vdW-DF2 that found a state over 0.1 eV lower (3% of a mean formation energy) in 6 of them, by at most 0.8 eV. The larger ones among them had had about 50 to 65 starts on PET-MAD, where later ones have 112."], "first_starts_that_became_something_else_on_PET-MAD": {"Cl* + H*": 21}, "outcome": "No minimum was found in which it stays whole. In rev-vdW-DF2 the lowest of its starts relaxed to Cl* + H*.", "run_times": ["a search for a fragment's poses with the learned potential PET-MAD (86 atoms): 130 s on 16 vCPUs (AMD EPYC).", "relaxations with a learned potential, and not DFT (86 atoms): 10 s on one shared H100.", "rev-vdW-DF2 relaxation of a slab, 5 runs (84 to 86 atoms): 71 to 719 s each on 16 vCPUs (AMD EPYC, Intel Xeon).", "rev-vdW-DF2 single point on a slab, with a search for lower electronic states, 2 runs (84 atoms): 73 to 595 s each on 16 vCPUs (AMD EPYC, Intel Xeon).", "r²SCAN+rVV10 single point on a slab, with a search for lower electronic states (84 atoms): 220 s on 16 vCPUs (AMD EPYC).", "optB88-vdW single point on a slab, with a search for lower electronic states (84 atoms): 70 s on 16 vCPUs (AMD EPYC).", "RPBE single point on a slab, with a search for lower electronic states (84 atoms): 80 s on 16 vCPUs (AMD EPYC)."]}